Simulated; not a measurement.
{"formula": "MnP2O8", "space_group": "C2/c", "property": "electric field gradients and quadrupole couplings", "method": {"name": "r²SCAN+U (U = 1.7 eV on Mn)", "program": "dft", "known_error": "In our tests on 74 crystals, none a known magnet or with a U, 83 quadrupole couplings lay typically 10% from the measured ones, but small ones can be far off, and in four salts with nearly degenerate d orbitals Fe's Mössbauer splittings were mostly 1.6 to 3 times too large."}, "notes": ["The gradients are for atoms at rest. Vzz is the tensor's principal value of largest size. A coupling is the size of eQVzz/h, for the isotope's tabulated quadrupole moment Q (Stone, IAEA, INDC(NDS)-0833, 2021). A site's number counts its element's sites in the structure's order.", "The gradients are those of the magnetic state, whose order, uneven filling of the orbitals or slight distortion can give a site a gradient or an asymmetry that the structure's symmetry forbids. Where it makes a site's atoms differ, the largest is given. An NQR line leaves out the hyperfine field of that order, which would split it.", "The remaining notes are on the crystal's structure and ground state.", "In our tests on oxides, the gap in r²SCAN with a U missed measured ones by 0.5 eV on average, and was about as often too wide as too narrow.", "r²SCAN+U can choose the wrong magnetic order, or give one to a crystal that really has none."], "caution": "Some of these results are doubtful; see the notes after them.", "values": {"sites": {"Mn": {"Vzz_1e21_V_per_m2": 1.69, "asymmetry": 0.94, "isotope": "55Mn", "quadrupole_coupling_size_MHz": 13.5, "highest_NQR_line_MHz": 3.6}, "P": {"Vzz_1e21_V_per_m2": 3.27, "asymmetry": 0.17}, "O1": {"Vzz_1e21_V_per_m2": 10.4, "asymmetry": 0.67, "isotope": "17O", "quadrupole_coupling_size_MHz": 6.46, "highest_NQR_line_MHz": 1.81}, "O2": {"Vzz_1e21_V_per_m2": 28.3, "asymmetry": 0.64, "isotope": "17O", "quadrupole_coupling_size_MHz": 17.5, "highest_NQR_line_MHz": 4.91}, "O3": {"Vzz_1e21_V_per_m2": 12.8, "asymmetry": 0.21, "isotope": "17O", "quadrupole_coupling_size_MHz": 7.93, "highest_NQR_line_MHz": 2.36}, "O4": {"Vzz_1e21_V_per_m2": 11.3, "asymmetry": 0.25, "isotope": "17O", "quadrupole_coupling_size_MHz": 6.98, "highest_NQR_line_MHz": 2.07}}}, "structure": {"cell": {"a": 8.866, "b": 4.782, "c": 13.484, "beta": 107.4}, "sites": [["Mn", "4a", 0, 0, 0], ["P", "8f", 0.126, 0.4638, 0.3907], ["O", "8f", 0.0275, 0.2004, 0.3862], ["O", "8f", 0.0865, 0.4229, 0.7725], ["O", "8f", 0.0929, 0.3147, 0.9608], ["O", "8f", 0.2, 0.1099, 0.5863]], "relaxed_in": "r²SCAN+U (U = 1.7 eV on Mn)", "starting_structure": "a calculated one from the Alexandria database"}, "ground_state": {"method": "r²SCAN+U", "program": "dft", "energy_above_hull_meV_per_atom": 128, "magnetic_order": "antiferromagnetic"}, "notes_on_the_results": {"notes": ["By Löwdin's projections, Mn's d orbitals hold 4.85 electrons, and dxy + dx²−y² − (dxz + dyz)/2 − dz² is +0.05, with z along the axis of Vzz. These counts move charge from anions to cations, so they compare only between sites with like neighbours, and to about 0.03 electron. A positive imbalance makes Vzz more positive, but uneven p orbitals, which aren't counted, often outweigh it.", "Where the asymmetry is near 1, Vzz's sign and axis say little."]}, "run_times": {"this_property": ["r²SCAN+U single point with electric field gradients (44 atoms, 96 k-points, spin-polarised): 84 s on 16 vCPUs (AMD EPYC).", "r²SCAN+U single point (44 atoms, 96 k-points, spin-polarised): 2.3 min on 16 vCPUs (AMD EPYC).", "Together these used 59 vCPU-minutes."]}}